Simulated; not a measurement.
{"formula": "MnRhPtGa", "space_group": "I-4m2", "property": "altermagnetism and spin splitting", "method": {"name": "r²SCAN", "program": "dft", "known_error": "Its classing of a given order agreed with a second analysis for all 137 antiferromagnets in our tests, so it is as sure as the calculated order and structure."}, "notes": ["The values leave out spin–orbit coupling.", "The remaining notes are on the crystal's structure and ground state.", "r²SCAN can give a metal moments that are too large, or that the real one lacks, and can choose the wrong order."], "caution": "The crystal's structure or ground state is in some doubt; see the notes after the results.", "values": {"is_altermagnet": false, "largest_spin_moment_within_a_sphere_μB": 3.93}, "structure": {"cell": {"a": 4.074, "c": 6.816}, "sites": [["Mn", "2a", 0, 0, 0], ["Rh", "2c", 0, 0.5, 0.25], ["Pt", "2d", 0, 0.5, 0.75], ["Ga", "2b", 0, 0, 0.5]], "relaxed_in": "r²SCAN", "starting_structure": "a calculated one from the Open Quantum Materials Database"}, "ground_state": {"method": "r²SCAN", "program": "dft", "energy_above_hull_meV_per_atom": 32, "magnetic_order": "antiferromagnetic"}, "notes_on_the_results": {"notes": ["In the calculated order, spins are parallel out to 4.07 Å, and opposed in all of the Mn–Mn pairs at 4.46 Å and in none at 5.76 Å. The real crystal's pattern can be another.", "It isn't an altermagnet, since a translation takes one spin's atoms to the other's, which makes the two spins' bands the same at every k-point. None of the orders that were searched is one.", "The remaining notes are on the crystal's structure and ground state.", "The crystal's relaxation began in space group F-43m with 4 atoms in the primitive cell, and didn't keep that symmetry.", "Against the structure on which the magnetic orders were first compared, the lowest one's relaxation strains the crystal by up to 11.1%."]}}